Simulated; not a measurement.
{"material": "amorphous SiO₂/largely crystalline HfO₂ with an oxide layer of Ti", "family": "dipole layers between amorphous silica and largely crystalline hafnia", "design": {"dopant": "Ti", "codopant": null, "share": 50}, "added_cations_1e14_per_cm2": {"Ti": 7.26}, "method": "Learned potentials made this structure. NEP89 quenched the two films, and PET-MAD relaxed them, and then, with every mass set to 25 u, melted the middle of the stack at 5000 K, held it at 3200 K for 4.5 ps, cooled it to 1400 K in 9 ps and then to 100 K, and relaxed it. r²SCAN at 500 eV (PAW, Γ point, dipole correction) then relaxed it for up to 12 steps, towards 0.12 eV/Å. Atoms tagged 0 stayed where the potentials put them, and those tagged 2 moved as one body. The undoped stacks' and crystalline oxides' values were calculated beforehand in the DFT code, with the same PAW files. A threshold shift is the vacuum step of a blank, which is the same stack with a layer of HfO₂, less this stack's.", "check_against_measurements": "This method missed its check: for six elements, differences between mean shifts were 0.32 V off, where 0.25 was allowed and predicting no change gives 0.44. That supports a large change's direction, and not its size. The other quantities are unchecked. Measured with Ti alone, in other stacks: about +0.25 V for 1 nm of its oxide (Maeng et al., Applied Physics Letters 96, 082905, 2010).", "limits": "There is no silicon channel, gate metal or fixed charge, and the layer was put at the interface by hand. The potentials have no explicit long-range electrostatics. PET-MAD's energies favour large dipoles more than r²SCAN's do, so it probably exaggerates differences between layers. The slab's free faces can set its gap. The melt's height is fixed by an assumed volume for each oxide, which the added thickness mostly repeats.", "note": "This is one small glass. Its step scatters from glass to glass by 0.6 to 1.2 V, depending on the layer, so only the mean of many is a prediction. A state's shares are as the DFT code divides it among the atoms, and another division would give other shares.", "zero_of_the_shifts": "The blank only adds HfO₂ to HfO₂, which should shift nothing, yet its vacuum step lies 0.26 ± 0.05 V from that of the stack with no layer, for an unknown cause. So the zero of these shifts is unsure by about that much, and those from the blank were mostly more negative than the measured ones. This layer's mean shift is negative from the blank and positive from the stack with no layer, so the calculation doesn't show which way it moves a threshold.", "threshold_shift_of_all_cells_V": {"mean": -0.029, "standard_error": 0.062, "cells": 127, "mean_from_the_stack_with_no_layer": 0.234}, "r2SCAN": {"vacuum_step_hafnia_less_silica_eV": -1.476, "slab_gap_eV": 3.338, "highest_filled_state_shares": {"O": 0.95, "Si": 0.0, "Hf": 0.04, "Ti": 0.0}, "lowest_empty_state_shares": {"O": 0.21, "Si": 0.01, "Hf": 0.02, "Ti": 0.76}, "threshold_shift_V": 0.51, "largest_force_left_eV_per_angstrom": 0.113, "dopants": {"Ti": {"effective_coordination_number": 4.37, "oxygen_bond_angstrom": 1.884, "share_of_its_oxygens_on_Si": 0.38, "share_of_its_oxygens_on_Hf": 0.56}}, "Si_O_Si_bridges": 42, "oxygens_on_one_Si": 12, "O_O_bonds": 0}, "HSE06_on_that_structure": {"vacuum_step_hafnia_less_silica_eV": -1.575, "slab_gap_eV": 4.621}, "structure_from_the_learned_potentials": {"cell_angstrom": [10.5, 10.5, 29.0], "elements": "O Si Si Si O O O Si O O O O O O O Si O O Si Si O O Si O O Si O O Si O Si O Si O Si O O O Si O O O O O Si Si O O O Si O O O O Si O O Si O O O O O Si O Si O Si Si Si O O O O Hf O O O Hf Hf O Hf O Hf Hf O O Hf O O O O Hf O O O O Hf Hf O O O Hf O O Hf O O O O Hf O Hf Hf O O Hf Hf Hf O O O O O O O O O Hf O O Hf Hf Hf Hf O O O O Hf O O O O Ti Ti O O O O O O Ti O O O Ti Ti O Ti O O O O O Ti O Ti", "tags": "000101011001010100111011011100010111100000010000100101010111101011000101121212111112222212121112122222221121222112121211212212111121221211222111111111111111111111111111", "positions_angstrom": [[7.743, 0.365, 5.639], [9.655, 6.299, 8.258], [7.18, 1.645, 6.514], [9.276, 7.012, 11.259], [1.966, 5.513, 5.841], [2.816, 3.933, 9.821], [10.245, 7.582, 7.473], [2.748, 9.471, 10.383], [4.309, 8.964, 10.438], [6.762, 8.245, 5.445], [7.498, 1.3, 8.092], [10.026, 0.345, 10.646], [8.402, 5.485, 7.607], [6.264, 9.523, 14.288], [0.429, 5.288, 8.18], [6.914, 8.15, 14.904], [3.124, 0.401, 6.866], [3.268, 7.054, 7.604], [2.843, 7.959, 13.01], [2.22, 3.52, 11.261], [8.322, 5.966, 12.042], [9.973, 4.476, 5.888], [4.806, 7.493, 10.943], [2.139, 8.705, 11.719], [5.882, 6.712, 7.432], [0.908, 5.832, 12.968], [9.016, 8.568, 11.573], [7.441, 10.116, 10.147], [1.796, 0.036, 7.736], [5.55, 1.588, 6.315], [4.544, 6.226, 8.19], [2.316, 0.488, 10.733], [3.195, 3.532, 8.282], [9.157, 6.769, 9.684], [0.555, 0.867, 14.648], [3.437, 8.786, 14.288], [5.957, 5.832, 18.141], [1.057, 1.199, 8.63], [6.973, 10.341, 8.641], [4.412, 6.795, 5.305], [4.245, 4.676, 7.808], [9.366, 8.758, 5.454], [4.045, 2.17, 8.391], [1.792, 4.722, 12.217], [7.913, 9.271, 6.034], [8.308, 4.665, 6.21], [7.144, 5.593, 5.406], [2.264, 9.379, 8.781], [3.381, 2.812, 12.212], [2.872, 6.86, 6.026], [5.365, 10.351, 8.283], [4.58, 6.415, 9.774], [7.734, 9.245, 7.683], [6.34, 7.335, 11.388], [6.051, 6.814, 5.82], [0.908, 2.616, 10.928], [7.751, 3.126, 6.184], [8.688, 10.105, 11.213], [6.754, 6.873, 13.948], [4.02, 7.096, 12.297], [5.841, 7.926, 16.14], [1.903, 3.441, 7.27], [0.236, 6.62, 11.741], [0.908, 4.65, 6.747], [10.474, 5.288, 14.144], [6.8, 6.207, 12.494], [0.64, 10.018, 6.764], [0.274, 8.526, 6.273], [4.538, 0.976, 7.433], [0.889, 1.151, 10.262], [1.712, 7.989, 5.636], [8.076, 0.291, 12.542], [0.65, 5.627, 18.097], [2.156, 5.771, 21.873], [10.138, 2.141, 19.513], [10.129, 2.275, 21.667], [4.383, 0.603, 13.36], [2.157, 9.271, 21.876], [4.686, 2.326, 19.576], [4.531, 5.831, 19.562], [3.718, 2.553, 17.591], [9.763, 5.671, 19.546], [6.208, 2.28, 18.288], [3.623, 9.27, 23.274], [6.287, 0.527, 22.172], [7.402, 2.278, 21.874], [4.875, 5.776, 21.69], [6.287, 7.525, 22.172], [8.696, 9.199, 17.828], [4.918, 0.524, 23.646], [9.538, 4.033, 16.402], [7.733, 4.027, 23.69], [10.013, 9.336, 19.552], [6.001, 4.114, 19.98], [3.484, 3.999, 19.753], [7.4, 9.276, 21.877], [0.804, 9.47, 17.86], [3.623, 2.269, 23.274], [8.88, 2.275, 23.254], [10.172, 7.525, 23.621], [7.731, 0.528, 23.689], [10.128, 5.774, 21.667], [3.622, 5.77, 23.272], [4.874, 9.275, 21.69], [0.796, 7.57, 19.876], [2.524, 0.66, 17.462], [2.475, 7.519, 23.69], [8.752, 0.475, 19.815], [2.475, 4.02, 23.69], [4.918, 7.521, 23.647], [1.043, 0.52, 22.155], [0.526, 7.303, 16.369], [1.92, 7.473, 18.14], [1.043, 4.02, 22.152], [9.746, 1.766, 14.904], [2.474, 0.52, 23.695], [5.477, 2.279, 16.196], [8.88, 5.774, 23.254], [2.095, 4.015, 18.196], [3.467, 7.726, 19.598], [10.173, 4.022, 23.622], [8.735, 7.562, 19.782], [10.17, 0.525, 23.622], [4.918, 4.024, 23.648], [1.76, 4.332, 16.185], [4.876, 2.277, 21.691], [5.991, 0.559, 20.09], [3.562, 0.49, 19.24], [4.691, 9.332, 19.632], [3.239, 8.925, 17.17], [2.157, 2.269, 21.876], [7.244, 7.554, 18.393], [1.042, 7.521, 22.152], [8.878, 9.274, 23.254], [7.362, 0.514, 18.347], [7.402, 5.775, 21.875], [1.218, 2.109, 18.142], [0.733, 3.957, 19.973], [7.733, 7.525, 23.689], [6.287, 4.026, 22.173], [10.128, 9.275, 21.667], [6.982, 3.722, 16.525], [0.746, 0.471, 20.097], [8.677, 3.886, 19.469], [5.272, 3.169, 12.909], [3.052, 1.628, 13.792], [1.302, 1.097, 13.237], [4.186, 2.947, 14.646], [1.851, 6.92, 13.71], [3.164, 5.843, 18.015], [6.001, 7.526, 20.04], [6.126, 9.356, 18.23], [8.602, 2.496, 16.129], [4.404, 0.452, 16.254], [5.963, 4.81, 12.536], [6.486, 2.227, 14.235], [9.976, 8.779, 16.31], [7.164, 4.341, 18.33], [8.358, 5.853, 18.003], [4.444, 9.157, 15.755], [9.037, 1.794, 17.757], [8.429, 8.185, 15.458], [0.149, 9.842, 15.035], [5.968, 1.933, 11.858], [1.929, 1.187, 15.555], [0.295, 5.253, 15.975], [7.143, 1.043, 16.335], [6.423, 0.684, 13.221]]}, "structure_after_r2SCAN": {"cell_angstrom": [10.5, 10.5, 29.0], "elements": "O Si Si Si O O O Si O O O O O O O Si O O Si Si O O Si O O Si O O Si O Si O Si O Si O O O Si O O O O O Si Si O O O Si O O O O Si O O Si O O O O O Si O Si O Si Si Si O O O O Hf O O O Hf Hf O Hf O Hf Hf O O Hf O O O O Hf O O O O Hf Hf O O O Hf O O Hf O O O O Hf O Hf Hf O O Hf Hf Hf O O O O O O O O O Hf O O Hf Hf Hf Hf O O O O Hf O O O O Ti Ti O O O O O O Ti O O O Ti Ti O Ti O O O O O Ti O Ti", "tags": "000101011001010100111011011100010111100000010000100101010111101011000101121212111112222212121112122222221121222112121211212212111121221211222111111111111111111111111111", "positions_angstrom": [[7.743, 0.365, 5.639], [9.655, 6.299, 8.258], [7.18, 1.645, 6.514], [9.263, 7.031, 11.236], [1.966, 5.513, 5.841], [2.783, 3.977, 9.792], [10.245, 7.582, 7.473], [2.737, 9.494, 10.369], [4.302, 9.015, 10.448], [6.762, 8.245, 5.445], [7.498, 1.3, 8.092], [10.025, 0.336, 10.629], [8.402, 5.485, 7.607], [6.21, 9.556, 14.168], [0.429, 5.288, 8.18], [6.83, 8.191, 14.812], [3.124, 0.401, 6.866], [3.268, 7.054, 7.604], [2.798, 7.98, 12.96], [2.174, 3.539, 11.213], [8.303, 5.996, 12.026], [9.973, 4.476, 5.888], [4.791, 7.538, 10.925], [2.091, 8.709, 11.668], [5.882, 6.712, 7.432], [0.874, 5.844, 12.917], [9.016, 8.584, 11.585], [7.439, 10.114, 10.147], [1.796, 0.036, 7.736], [5.55, 1.588, 6.315], [4.544, 6.226, 8.19], [2.316, 0.513, 10.723], [3.195, 3.532, 8.282], [9.131, 6.799, 9.664], [0.497, 0.945, 14.546], [3.344, 8.874, 14.21], [5.881, 5.915, 18.014], [1.057, 1.199, 8.63], [6.973, 10.341, 8.641], [4.412, 6.795, 5.305], [4.245, 4.676, 7.808], [9.366, 8.758, 5.454], [4.045, 2.17, 8.391], [1.75, 4.698, 12.22], [7.913, 9.271, 6.034], [8.308, 4.665, 6.21], [7.144, 5.593, 5.406], [2.264, 9.379, 8.781], [3.361, 2.807, 12.103], [2.872, 6.86, 6.026], [5.365, 10.351, 8.283], [4.561, 6.448, 9.77], [7.734, 9.245, 7.683], [6.328, 7.386, 11.356], [6.051, 6.814, 5.82], [0.867, 2.638, 10.876], [7.751, 3.126, 6.184], [8.686, 10.116, 11.207], [6.685, 6.876, 13.902], [4.004, 7.137, 12.278], [5.752, 7.997, 16.043], [1.903, 3.441, 7.27], [0.237, 6.621, 11.667], [0.908, 4.65, 6.747], [10.375, 5.348, 14.065], [6.772, 6.234, 12.437], [0.64, 10.018, 6.764], [0.274, 8.526, 6.273], [4.538, 0.976, 7.433], [0.878, 1.153, 10.253], [1.712, 7.989, 5.636], [8.081, 0.339, 12.52], [0.581, 5.725, 17.99], [2.041, 5.86, 21.75], [10.055, 2.229, 19.39], [10.014, 2.365, 21.544], [4.373, 0.647, 13.27], [2.042, 9.361, 21.753], [4.596, 2.406, 19.451], [4.457, 5.914, 19.434], [3.635, 2.637, 17.48], [9.682, 5.768, 19.422], [6.121, 2.36, 18.169], [3.507, 9.359, 23.15], [6.172, 0.616, 22.049], [7.287, 2.367, 21.751], [4.759, 5.865, 21.566], [6.172, 7.614, 22.049], [8.623, 9.294, 17.726], [4.802, 0.613, 23.523], [9.459, 4.11, 16.356], [7.617, 4.116, 23.567], [9.927, 9.433, 19.432], [5.92, 4.197, 19.852], [3.402, 4.087, 19.639], [7.284, 9.366, 21.754], [0.725, 9.557, 17.742], [3.507, 2.359, 23.151], [8.764, 2.364, 23.131], [10.056, 7.615, 23.498], [7.616, 0.617, 23.566], [10.012, 5.864, 21.544], [3.506, 5.859, 23.148], [4.759, 9.365, 21.567], [0.7, 7.656, 19.754], [2.429, 0.734, 17.367], [2.359, 7.609, 23.567], [8.659, 0.57, 19.705], [2.359, 4.11, 23.566], [4.802, 7.611, 23.524], [0.927, 0.61, 22.032], [0.438, 7.391, 16.259], [1.845, 7.556, 18.04], [0.927, 4.109, 22.029], [9.709, 1.875, 14.802], [2.359, 0.609, 23.572], [5.398, 2.349, 16.081], [8.764, 5.863, 23.131], [2.018, 4.103, 18.088], [3.38, 7.81, 19.481], [10.057, 4.111, 23.499], [8.644, 7.654, 19.671], [10.054, 0.614, 23.499], [4.802, 4.113, 23.525], [1.67, 4.424, 16.074], [4.76, 2.366, 21.568], [5.901, 0.642, 19.963], [3.48, 0.57, 19.127], [4.612, 9.412, 19.51], [3.16, 9.014, 17.076], [2.042, 2.358, 21.753], [7.171, 7.641, 18.275], [0.926, 7.61, 22.029], [8.763, 9.364, 23.131], [7.281, 0.597, 18.23], [7.286, 5.865, 21.752], [1.135, 2.203, 18.03], [0.639, 4.053, 19.848], [7.617, 7.614, 23.566], [6.172, 4.115, 22.05], [10.012, 9.364, 21.544], [6.904, 3.799, 16.399], [0.66, 0.559, 19.968], [8.605, 3.97, 19.323], [5.232, 3.202, 12.788], [3.021, 1.653, 13.693], [1.261, 1.153, 13.145], [4.105, 2.994, 14.521], [1.831, 6.917, 13.659], [3.094, 5.93, 17.896], [5.907, 7.617, 19.915], [6.042, 9.44, 18.102], [8.543, 2.572, 16.025], [4.331, 0.535, 16.167], [5.916, 4.851, 12.416], [6.409, 2.291, 14.127], [9.894, 8.863, 16.201], [7.094, 4.422, 18.199], [8.285, 5.951, 17.891], [4.37, 9.242, 15.671], [8.968, 1.848, 17.638], [8.335, 8.236, 15.394], [0.052, 9.928, 14.916], [5.955, 1.962, 11.749], [1.854, 1.245, 15.464], [0.199, 5.333, 15.887], [7.071, 1.129, 16.218], [6.394, 0.737, 13.124]]}, "run_times": ["melt and quench of 2 cells with the learned potential PET-MAD, 64 runs (168 atoms): 2,288 to 5,323 s each on 4 vCPUs (AMD EPYC, Intel Xeon).", "r²SCAN relaxation, 128 runs (168 atoms): 71 to 881 s each on 16 vCPUs (AMD EPYC, Intel Xeon).", "HSE06 single point, 4 runs (168 atoms): 429 to 846 s each on 16 vCPUs (AMD EPYC, Intel Xeon)."]}